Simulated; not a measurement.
{"formula": "LaMg7Ni5", "space_group": "Imm2", "property": "plasma frequency and Fermi velocity", "method": {"name": "r²SCAN", "program": "The DFT code and BoltzTraP2 26.3.1", "known_error": "In our tests on 28 metals, its plasma frequencies missed the measured ones by 13% in the median and were mostly too high, most of all in the magnets Fe and FeSn, at 1.7 and 2.6 times the measured."}, "notes": ["BoltzTraP2 interpolated the bands from 1220 irreducible k-points. The sums over the Fermi surface are at 300 K, without spin–orbit coupling. The plasma frequency is Drude's, unscreened. All electrons are taken to have one mean free path λ, which isn't calculated. Correlations that make electrons heavier are left out."], "values": {"plasma_frequency_eV": 2.92, "rms_fermi_velocity_1e5_m_per_s": 3.4, "resistivity_times_mean_free_path_1e-16_ohm_m2": 21.0, "lowest_plasma_frequency_eV": 2.12, "highest_plasma_frequency_eV": 3.59, "resistivity_times_mean_free_path_along_best_axis_1e-16_ohm_m2": 14.5, "resistivity_times_mean_free_path_along_worst_axis_1e-16_ohm_m2": 36.3}, "structure": {"cell": {"a": 5.281, "b": 9.087, "c": 9.173}, "sites": [["La", "2a", 0, 0, 0], ["Mg", "2a", 0, 0, 0.3171], ["Mg", "2a", 0, 0, 0.6376], ["Mg", "2b", 0, 0.5, 0.2233], ["Mg", "4d", 0, 0.2909, 0.4587], ["Mg", "4d", 0, 0.3424, 0.9335], ["Ni", "2b", 0, 0.5, 0.6796], ["Ni", "8e", 0.2448, 0.2404, 0.198]], "relaxed_in": "r²SCAN", "starting_structure": "a calculated one from the Alexandria database"}, "ground_state": {"method": "r²SCAN", "program": "dft", "energy_above_hull_meV_per_atom": 81, "magnetic_order": "none"}, "notes_on_the_results": {"notes": ["The plasma frequency is 3.59 eV along c, 2.86 along b and 2.12 along a, with a root mean square of 2.92. On their own k-mesh, these sums have 0.48 states per eV and atom at the Fermi level.", "The resistivity times λ is 14.5 × 10⁻¹⁶ Ω m² along c, 21.7 along b and 36.3 along a, with a harmonic mean of 21.0."]}, "run_times": {"this_property": ["r²SCAN single point with band energies, 8 runs (13 atoms, 256 k-points): from 16 s (bands at 200 k-points) to 73 s (bands at 610 k-points) on 16 vCPUs, summing to 5.6 min.", "BoltzTraP2, band interpolation and Boltzmann transport, 4 runs (13 atoms, 8 bands): from 3 s (72 irreducible k-points) to 11 s (1,220 irreducible k-points) on 4 vCPUs (AMD EPYC), summing to 22 s.", "Together these used 92 vCPU-minutes."]}}